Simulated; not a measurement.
{"formula": "BaGaSbS4", "space_group": "P2_1/m", "property": "Mössbauer parameters", "of": {"nucleus": "121Sb"}, "method": {"name": "r²SCAN+rVV10", "program": "dft", "known_error": "In our tests its isomer shifts missed 16 measured ones by 0.5 mm/s on average, and its quadrupole couplings missed 83 measured ones of various elements, three of them Sb's, by 10% in the median."}, "notes": ["The parameters are for atoms at rest. Velocities are for the γ ray of 37.13 keV. The coupling is eQVzz, for the ground level's tabulated quadrupole moment Q of −543 mb (Stone, IAEA, INDC(NDS)-0833, 2021).", "The isomer shift is against InSb, from the density at the nucleus by a straight line that is fitted to the measured shifts of 16 sites. In our tests that line put InSb itself at +0.47 mm/s, and not at zero. How well it ranks similar crystals hasn't been tested.", "Spin–orbit coupling is left out, which can move the gradients at and beside Sb. In our tests it moved some heavy elements' by next to nothing, and Bi's in Bi₂Se₃ by over half.", "The remaining notes are on the crystal's structure and ground state.", "The gap in r²SCAN+rVV10 is typically 20 to 30% too narrow, by our tests."], "structure": {"cell": {"a": 7.023, "b": 6.743, "c": 8.337, "beta": 107.85}, "sites": [["Ba", "2e", 0.2403, 0.25, 0.4664], ["Ga", "2e", 0.7606, 0.25, 0.816], ["Sb", "2e", 0.275, 0.25, 0.0073], ["S", "2e", 0.884, 0.25, 0.603], ["S", "2e", 0.9622, 0.25, 0.0889], ["S", "4f", 0.46, 0.0084, 0.222]], "relaxed_in": "r²SCAN+rVV10", "starting_structure": "a calculated one from the Alexandria database"}, "values": {"sites": {"Sb": {"isomer_shift_mm_per_s": -5.3, "quadrupole_coupling_mm_per_s": 9.78, "Vzz_1e21_V_per_m2": -22.3, "asymmetry": 0.31, "Vzz_axis": "along c"}}}, "ground_state": {"method": "r²SCAN+rVV10", "program": "dft", "energy_above_hull_meV_per_atom": 82, "magnetic_order": "none"}, "notes_on_the_results": {"notes": ["By Löwdin's projections, Sb's valence shell holds 1.81 s and 2.31 p electrons, of which the p orbital along the axis of Vzz holds 0.93 electrons, and the two across it 0.69 each on average. These counts move charge from anions to cations, so they compare only between sites with like neighbours, and to about 0.03 electron. In our tests such counts followed large changes of a gradient, but not always those of about 10%. In a few test crystals an s electron was worth about −19 mm/s of shift, and a p electron +1."]}, "run_times": {"this_property": ["r²SCAN+rVV10 single point with electric field gradients (14 atoms, 96 k-points): 12 s on 16 vCPUs (AMD EPYC).", "r²SCAN+rVV10 single point (14 atoms, 96 k-points): 16 s on 16 vCPUs (AMD EPYC).", "Together these used 7.5 vCPU-minutes."]}}